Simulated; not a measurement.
{"formula": "Ca3In2Ga9", "space_group": "Immm", "property": "plasma frequency and Fermi velocity", "method": {"name": "r²SCAN", "program": "The DFT code and BoltzTraP2 26.3.1", "known_error": "In our tests on 28 metals, its plasma frequencies missed the measured ones by 13% in the median and were mostly too high, most of all in the magnets Fe and FeSn, at 1.7 and 2.6 times the measured."}, "notes": ["BoltzTraP2 interpolated the bands from 5940 irreducible k-points. The sums over the Fermi surface are at 300 K, without spin–orbit coupling. The plasma frequency is Drude's, unscreened. All electrons are taken to have one mean free path λ, which isn't calculated. Correlations that make electrons heavier are left out."], "values": {"plasma_frequency_eV": 5.16, "rms_fermi_velocity_1e5_m_per_s": 8.2, "resistivity_times_mean_free_path_1e-16_ohm_m2": 16.3, "lowest_plasma_frequency_eV": 4.65, "highest_plasma_frequency_eV": 5.59, "resistivity_times_mean_free_path_along_best_axis_1e-16_ohm_m2": 15.0, "resistivity_times_mean_free_path_along_worst_axis_1e-16_ohm_m2": 19.4}, "structure": {"cell": {"a": 4.277, "b": 10.26, "c": 13.408}, "sites": [["Ca", "2a", 0, 0, 0], ["Ca", "4i", 0, 0, 0.3158], ["In", "4h", 0, 0.2122, 0.5], ["Ga", "2d", 0.5, 0, 0.5], ["Ga", "8l", 0, 0.2683, 0.157], ["Ga", "8l", 0, 0.378, 0.3345]], "relaxed_in": "r²SCAN", "starting_structure": "a calculated one from the Alexandria database"}, "ground_state": {"method": "r²SCAN", "program": "dft", "energy_above_hull_meV_per_atom": 55, "magnetic_order": "none"}, "notes_on_the_results": {"notes": ["The plasma frequency is 5.59 eV along c, 5.20 along a and 4.65 along b, with a root mean square of 5.16. On their own k-mesh, these sums have 0.32 states per eV and atom at the Fermi level.", "The resistivity times λ is 15.0 × 10⁻¹⁶ Ω m² along c, 15.1 along a and 19.4 along b, with a harmonic mean of 16.3."]}, "run_times": {"this_property": ["r²SCAN single point with band energies, 13 runs (14 atoms, 160 k-points): from 15 s (bands at 54 k-points) to 2.7 min (bands at 1,980 k-points) on 16 vCPUs, summing to 16 min.", "BoltzTraP2, band interpolation and Boltzmann transport, 5 runs (14 atoms, 6 bands): from 4 s (54 irreducible k-points) to 28 s (2,236 irreducible k-points) on 4 vCPUs (Intel Xeon), summing to 53 s.", "BoltzTraP2, band interpolation and Boltzmann transport (14 atoms, 6 bands, 5,940 irreducible k-points): 2.4 min on 32 vCPUs (AMD EPYC).", "Together these used 5.5 vCPU-hours."]}}